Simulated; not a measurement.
{"formula": "Ti2ON2", "space_group": "P1", "property": "band gap", "method": {"name": "HSE06, without phonons or spin–orbit coupling, but for the values that name the coupling", "program": "dft", "known_error": "In our tests on 25 oxides of early transition metals to which it gave 2 to 4 eV, HSE06 missed the measured gap, mostly an edge of absorption, by 0.4 eV on average, and was usually too wide."}, "caution": "The crystal's structure or ground state is in some doubt; see the notes after the results.", "structure": {"cell": {"a": 8.163, "b": 8.16, "c": 8.164, "alpha": 109.48, "beta": 109.38, "gamma": 109.48}, "sites": [["Ti", "1a", 0, 0, 0], ["Ti", "1a", 0.0029, 0.5014, 0.4905], ["Ti", "1a", 0.0458, 0.8, 0.3292], ["Ti", "1a", 0.2162, 0.749, 0.0473], ["Ti", "1a", 0.2501, 0.5346, 0.2807], ["Ti", "1a", 0.2568, 0.0363, 0.7674], ["Ti", "1a", 0.289, 0.3364, 0.5286], ["Ti", "1a", 0.4625, 0.2825, 0.2281], ["Ti", "1a", 0.5016, 0.5753, 0.0639], ["Ti", "1a", 0.5055, 0.0802, 0.5754], ["Ti", "1a", 0.5449, 0.7891, 0.8224], ["Ti", "1a", 0.7057, 0.2402, 0.0259], ["Ti", "1a", 0.7513, 0.5372, 0.7935], ["Ti", "1a", 0.7653, 0.0527, 0.2964], ["Ti", "1a", 0.7907, 0.8293, 0.5219], ["Ti", "1a", 0.9626, 0.2914, 0.7444], ["O", "1a", 0.0227, 0.0837, 0.7922], ["O", "1a", 0.2661, -0.0004, 0.0188], ["O", "1a", 0.4721, 0.8138, 0.0403], ["O", "1a", 0.5289, 0.3085, 0.5094], ["O", "1a", 0.5287, 0.5813, 0.3365], ["O", "1a", 0.7401, 0.7625, 0.7272], ["O", "1a", 0.9803, 0.4957, 0.2324], ["O", "1a", 0.9812, 0.5431, 0.7361], ["N", "1a", 0.0183, 0.7648, 0.5567], ["N", "1a", 0.028, 0.2658, 0.518], ["N", "1a", 0.2068, 0.2648, 0.2406], ["N", "1a", 0.213, 0.4903, 0.0058], ["N", "1a", 0.2429, 0.0795, 0.5471], ["N", "1a", 0.2921, 0.5911, 0.5544], ["N", "1a", 0.3017, 0.8137, 0.3179], ["N", "1a", 0.4776, 0.9911, 0.7707], ["N", "1a", 0.483, 0.3134, 0.0091], ["N", "1a", 0.5215, 0.5344, 0.8228], ["N", "1a", 0.7058, 0.0287, 0.5096], ["N", "1a", 0.7123, 0.2758, 0.2925], ["N", "1a", 0.7642, 0.3199, 0.8344], ["N", "1a", 0.7863, 0.7991, 0.2686], ["N", "1a", 0.7993, 0.045, 0.052], ["N", "1a", 0.9778, 0.7759, 0.0514]], "relaxed_in": "r²SCAN", "starting_structure": "a calculated one from the Materials Project"}, "values": {"band_gap_eV": 2.03, "gap_type": "direct", "valence_top_at": "Γ", "conduction_bottom_at": "Γ", "least_direct_gap_eV": 2.03, "band_gap_with_spin_orbit_eV": 2.03}, "ground_state": {"method": "r²SCAN", "program": "dft", "energy_above_hull_meV_per_atom": 66, "band_gap_eV": 1.28, "magnetic_order": "none"}, "notes_on_the_results": {"notes": ["Spin–orbit coupling doesn't change the gap in r²SCAN on this structure, and so is taken not to change HSE06's.", "The remaining notes are on the crystal's structure and ground state.", "Another structure of this formula, one from the Materials Project in space group P1 too but with its atoms arranged differently, lies 7 meV per atom below the crystal."]}, "run_times": {"this_property": ["HSE06 single point with band energies (40 atoms, 48 k-points, bands at 6 k-points): 94 s on 32 vCPUs (Intel Xeon).", "r²SCAN+SOC single point with band energies (40 atoms, 3×3×3 k-mesh, with a search for the band edges over many further k-points): 4.5 min on 16 vCPUs (Intel Xeon).", "Together these used 2.0 vCPU-hours.", "Of these, the runs added for a study of the band edges with spin–orbit coupling (methods run: r²SCAN+SOC) used 71 vCPU-minutes.", "A calculation may also rest on runs that weren't added for it."]}}